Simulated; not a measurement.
{"formula": "VMo2", "space_group": "Cmcm", "property": "Bader charges", "method": {"name": "r²SCAN, with Bader's analysis of the density", "program": "our DFT code", "known_error": "In our tests on over 100 crystals, our DFT code's and VASP's mean charges of an element differed by 0.01 e in the median, and by about 0.3 e at most, in perchlorates, where our DFT code's match a calculation with all the electrons."}, "notes": ["Sites are numbered by element in the order of the structure's list, and are given only where an element's atoms differ by 0.05 e or more.", "A Bader charge is not an oxidation state: in a salt it's usually smaller, and in an alloy it also counts how the atoms share the space.", "Our own script averages the atoms' charges, and gives any maximum of the density on a bond between two like atoms of a non-metal or metalloid to those atoms.", "Electrons between the atoms, as in an electride, count as an atom's unless the density has a maximum there."], "caution": "The crystal's structure or ground state is in some doubt; see the notes after the results.", "structure": {"cell": {"a": 3.094, "b": 13.121, "c": 4.368}, "sites": [["V", "4c", 0, 0.0814, 0.25], ["Mo", "4c", 0, 0.4179, 0.25], ["Mo", "4c", 0, 0.7507, 0.25]], "relaxed_in": "r²SCAN", "starting_structure": "a calculated one from the Alexandria database"}, "values": {"mean_charges_e": {"V": 0.69, "Mo": -0.34}, "charges_of_unlike_sites_e": {"Mo1": -0.48, "Mo2": -0.21}, "mean_basin_volumes_Å3": {"V": 10.8, "Mo": 16.7}}, "ground_state": {"method": "r²SCAN", "program": "our DFT code", "energy_above_hull_meV_per_atom": 9, "magnetic_order": "none"}, "notes_on_the_results": {"notes": ["The remaining notes are on the crystal's structure and ground state.", "The crystal lies 9 meV per atom above another structure of this formula, one from Alexandria in space group I4/mmm."]}, "run_times": {"this_property": ["Our DFT code, r²SCAN single point with Bader charges (6 atoms, 972 k-points): 26 s on 4 vCPUs (Intel Xeon)."]}}